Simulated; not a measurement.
{"formula": "Sr2TbCu2GaO7", "space_group": "Ima2", "property": "band gap and magnetic moments under pressure", "method": {"name": "r²SCAN, from cells of slightly less and more volume with the shape and atoms relaxed, at 0 K", "program": "our DFT code", "known_error": "In our tests of r²SCAN on nine mostly stiff crystals without moments, the gap's dE/d ln V was on average 1.0 eV from the measured one and its dE/dP 7 meV per GPa, though a soft crystal's error per GPa can be many times that, and those tests say nothing of a magnet's slopes; none of those tests used our PAW files with 4f in the core."}, "notes": ["With 4f held in the core, the band edges are those of the other electrons, and the real crystal may have a 4f level between them.", "The remaining notes are on the crystal's structure and ground state.", "Tb is calculated as trivalent, with its 4f electrons held in the core, so their moment and levels are left out. Its PAW file is pslibrary's, regenerated with an added f projector that was set by agreement with VASP.", "Tb's filled 4f level can really lie above the anions' bands, and narrow the gap greatly.", "r²SCAN can choose the wrong magnetic order, or give one to a crystal that really has none."], "caution": "Some of these results are doubtful; see the notes after them.", "values": {"gap_slope_with_pressure_meV_per_GPa": 1.9, "gap_slope_with_log_volume_eV": -0.23, "least_direct_gap_slope_with_log_volume_eV": -0.43, "log_moment_slope_with_log_volume": 0.19, "hydrostatic_bulk_modulus_GPa": 125}, "structure": {"cell": {"a": 22.905, "b": 5.469, "c": 5.374}, "sites": [["Sr", "8c", 0.151, 0.0155, 0], ["Tb", "4a", 0, 0, 0.0025], ["Cu", "8c", 0.0715, 0.5007, 0.0029], ["Ga", "4b", 0.25, 0.57, 0.9603], ["O", "4b", 0.25, 0.6176, 0.6104], ["O", "8c", 0.0624, 0.2473, 0.2503], ["O", "8c", 0.0647, 0.7518, 0.7548], ["O", "8c", 0.1761, 0.042, 0.5244]], "relaxed_in": "r²SCAN", "starting_structure": "a calculated one from the Materials Project"}, "ground_state": {"method": "r²SCAN", "program": "our DFT code", "energy_above_hull_meV_per_atom": 0, "band_gap_eV": 0.47, "magnetic_order_without_4f_moments": "antiferromagnetic"}, "notes_on_the_results": {"notes": ["With 2% less and more volume (steps of 0.02 in ln V), and the shape and atoms relaxed, in the same magnetic order, the pressure changes by +2.65 and −2.36 GPa, which is a bulk modulus of 125 GPa. Each 1% of volume changes a by 0.46%, b by 0.28% and c by 0.25%.", "The r²SCAN gap changes by +5 meV when squeezed and by −5 meV when stretched, so dE/d ln V is −0.23 eV and dE/dP is 1.9 meV per GPa.", "The least direct gap changes by +8 meV when squeezed and by −9 meV when stretched, so its dE/d ln V is −0.43 eV and its dE/dP is 3.4 meV per GPa.", "The integral of the spin density's size, which is 0.11 μB per atom, changes by −0.42% when squeezed and by +0.36% when stretched, so d ln m/d ln V is 0.19.", "A slope of under 1 eV in the volume is within the method's error, so even its sign is unsure.", "The remaining notes are on the crystal's structure and ground state.", "Without a U, the gap in r²SCAN of a compound with moments on an open d shell can be several times too narrow."]}, "run_times": {"this_property": ["Our DFT code, r²SCAN relaxation in a fixed cell, 6 runs (26 atoms, 147 k-points, spin-polarised): from 74 s (3 steps) to 4.6 min (5 steps) on 16 vCPUs (AMD EPYC), summing to 16 min.", "Our DFT code, r²SCAN single point with band energies, 3 runs (26 atoms, 147 k-points, bands at 43 k-points, spin-polarised): 63 to 79 s each on 16 vCPUs (AMD EPYC), summing to 3.5 min.", "Together these used 5.2 vCPU-hours."]}}